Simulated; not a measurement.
{"material": "amorphous Ge₀.₅Si₀.₅O₁.₂₂N₀.₅₂ on 4H-SiC", "family": "amorphous insulators on GaN and silicon carbide", "design": {"channel": "4H-SiC", "host": "Si", "guest": "Ge", "share": 0.5, "nitrogen": 0.3}, "what": "one periodic stack of amorphous Ge₀.₅Si₀.₅O₁.₂₂N₀.₅₂ and 4H-SiC(0001), with two interfaces", "formula": "C120Ge20H24N24O56Si140", "method": "Quenched from the melt with the learned potential PET-MAD, and partly relaxed in r²SCAN with the channel's inner planes held. The barriers use this stack's line-up, HSE06 edges for the channel, and dielectric-dependent PBE0 edges for the vibrating glass. The channel is two mirrored halves, whose backs are capped with hydrogen and face each other across a gap.", "check_against_measurements": {"summary": "Barriers for holes were compared with 18 photoemission values from three groups, mostly of simple oxides on GaN. A change of insulator within one group's values was 0.63 eV off, against 1.03 eV for predicting no change, but among the metal oxides alone it was hardly better than predicting no change. Barriers for electrons failed the same check (1.6 eV off, no better than no change), and oxynitrides, the interface's own dipole and the other properties are unchecked.", "properties": {"barrier for holes": {"bar": "missed, with an error in a change of 0.63 eV, where 0.5 was allowed and predicting no change gives 1.03", "least_change_taken_as_resolved": "0.65 eV"}}, "failed": {"barrier for electrons": "an error in a change of 1.63 eV, against a bar of 0.50 and 1.60 for predicting no change"}}, "known_limit": "Against 12 measured cases on GaN and SiC, ten of this method's conduction edges were within about 0.8 eV, as often high as low. MgO's was about 3 eV too low, and that of an oxide of Al and Ti 1.5 eV too high. So a change in the barrier for electrons between insulators was no better than predicting none.", "caveats": ["By our own rule, a cell is partly crystallised if its cations' strongest Bragg peak is over half a perfect crystal's. Glassy ones have 0.15 to 0.4 of it, and some lie between.", "The hybrid's gaps of these glasses can miss those of real films by about 2 eV either way. Silica's is 9.9 eV against a measured 8.9 (Afanas'ev and Stesmans, 2000), and MgO's barriers on GaN are 2.3 eV for holes and 0.1 for electrons, against a measured 1.2 and 2.8 (Supardan and colleagues, 2019)."], "against_photoemission": "This very pair wasn't compared. In the check's SiO₂ on 4H-SiC, the insulator's conduction edge over the channel's valence edge is 0.13 eV above one group's measured value, and the barrier for holes is 0.88 eV above one group's measured value. Nitrogen moves the valence edge, and this design may miss by another amount.", "quench_ps": 13.8, "partly_crystallised": false, "strongest_bragg_peak_of_the_cations": 0.202, "barriers_ev": {"electrons": 0.766, "holes": 1.514}, "r2scan_gap_at_one_k_point_ev": 0.007, "largest_force_left_ev_angstrom": 0.06, "structure_from_learned_potential": {"lattice_angstrom": [[9.228, 5.328, 0.0], [-9.228, 5.328, 0.0], [0.0, 0.0, 46.615]], "sites_fractional": [["Si", 0.9916, 0.4947, 0.5882], ["Si", 0.156, 0.833, 0.5922], ["Si", 0.0053, 0.0101, 0.5881], ["Si", 0.1727, 0.3419, 0.5878], ["Si", 0.3335, 0.6716, 0.5874], ["Si", 0.3403, 0.1727, 0.5882], ["Si", 0.4984, 0.4996, 0.5853], ["Si", 0.6662, 0.8295, 0.5876], ["Si", 0.5134, 0.0091, 0.591], ["Si", 0.6688, 0.3418, 0.5876], ["Si", 0.8308, 0.669, 0.5848], ["Si", 0.8384, 0.1685, 0.587], ["C", 0.1611, 0.6681, 0.5772], ["C", 0.3343, 0.9981, 0.5783], ["C", 0.173, 0.1736, 0.5742], ["C", 0.334, 0.5062, 0.5732], ["C", 0.5023, 0.8392, 0.5753], ["C", 0.5022, 0.334, 0.573], ["C", 0.6643, 0.6662, 0.5724], ["C", 0.8342, 0.0008, 0.5747], ["C", 0.6728, 0.1737, 0.5753], ["C", 0.8338, 0.5027, 0.5729], ["C", 0.0006, 0.8397, 0.5746], ["C", 0.0022, 0.3344, 0.5742], ["Si", 0.1651, 0.6675, 0.5349], ["Si", 0.3331, 0.9986, 0.5354], ["Si", 0.1681, 0.1681, 0.5339], ["Si", 0.333, 0.5007, 0.5334], ["Si", 0.5004, 0.8348, 0.5344], ["Si", 0.5002, 0.333, 0.5333], ["Si", 0.666, 0.6666, 0.5329], ["Si", 0.8336, 0.0, 0.5339], ["Si", 0.6675, 0.1677, 0.5342], ["Si", 0.8332, 0.4998, 0.5332], ["Si", 0.001, 0.8352, 0.534], ["Si", 0.0003, 0.3334, 0.5337], ["C", 0.1667, 0.5, 0.5205], ["C", 0.3333, 0.8333, 0.5205], ["C", 0.1667, 1.0, 0.5205], ["C", 0.3333, 0.3333, 0.5205], ["C", 0.5, 0.6667, 0.5205], ["C", 0.5, 0.1667, 0.5205], ["C", 0.6667, 0.5, 0.5205], ["C", 0.8333, 0.8333, 0.5205], ["C", 0.6667, 1.0, 0.5205], ["C", 0.8333, 0.3333, 0.5205], ["C", 0.0, 0.6667, 0.5205], ["C", 0.0, 0.1667, 0.5205], ["Si", 0.1667, 0.5, 0.4799], ["Si", 0.3333, 0.8333, 0.4799], ["Si", 0.1667, 1.0, 0.4799], ["Si", 0.3333, 0.3333, 0.4799], ["Si", 0.5, 0.6667, 0.4799], ["Si", 0.5, 0.1667, 0.4799], ["Si", 0.6667, 0.5, 0.4799], ["Si", 0.8333, 0.8333, 0.4799], ["Si", 0.6667, 1.0, 0.4799], ["Si", 0.8333, 0.3333, 0.4799], ["Si", 0.0, 0.6667, 0.4799], ["Si", 0.0, 0.1667, 0.4799], ["C", 0.1667, 0.6667, 0.4663], ["C", 0.3333, 0.0, 0.4663], ["C", 0.1667, 0.1667, 0.4663], ["C", 0.3333, 0.5, 0.4663], ["C", 0.5, 0.8333, 0.4663], ["C", 0.5, 0.3333, 0.4663], ["C", 0.6667, 0.6667, 0.4663], ["C", 0.8333, 0.0, 0.4663], ["C", 0.6667, 0.1667, 0.4663], ["C", 0.8333, 0.5, 0.4663], ["C", 0.0, 0.8333, 0.4663], ["C", 0.0, 0.3333, 0.4663], ["Si", 0.1667, 0.6667, 0.4258], ["Si", 0.3333, 0.0, 0.4258], ["Si", 0.1667, 0.1667, 0.4258], ["Si", 0.3333, 0.5, 0.4258], ["Si", 0.5, 0.8333, 0.4258], ["Si", 0.5, 0.3333, 0.4258], ["Si", 0.6667, 0.6667, 0.4258], ["Si", 0.8333, 0.0, 0.4258], ["Si", 0.6667, 0.1667, 0.4258], ["Si", 0.8333, 0.5, 0.4258], ["Si", 0.0, 0.8333, 0.4258], ["Si", 0.0, 0.3333, 0.4258], ["C", 1.0, 0.5, 0.4125], ["C", 0.1667, 0.8333, 0.4125], ["C", 0.0, 0.0, 0.4125], ["C", 0.1667, 0.3333, 0.4125], ["C", 0.3333, 0.6667, 0.4125], ["C", 0.3333, 0.1667, 0.4125], ["C", 0.5, 0.5, 0.4125], ["C", 0.6667, 0.8333, 0.4125], ["C", 0.5, 1.0, 0.4125], ["C", 0.6667, 0.3333, 0.4125], ["C", 0.8333, 0.6667, 0.4125], ["C", 0.8333, 0.1667, 0.4125], ["Si", 1.0, 0.5, 0.3718], ["Si", 0.1667, 0.8333, 0.3718], ["Si", 0.0, 0.0, 0.3718], ["Si", 0.1667, 0.3333, 0.3718], ["Si", 0.3333, 0.6667, 0.3718], ["Si", 0.3333, 0.1667, 0.3718], ["Si", 0.5, 0.5, 0.3718], ["Si", 0.6667, 0.8333, 0.3718], ["Si", 0.5, 1.0, 0.3718], ["Si", 0.6667, 0.3333, 0.3718], ["Si", 0.8333, 0.6667, 0.3718], ["Si", 0.8333, 0.1667, 0.3718], ["C", 0.1667, 0.6667, 0.3583], ["C", 0.3333, 0.0, 0.3583], ["C", 0.1667, 0.1667, 0.3583], ["C", 0.3333, 0.5, 0.3583], ["C", 0.5, 0.8333, 0.3583], ["C", 0.5, 0.3333, 0.3583], ["C", 0.6667, 0.6667, 0.3583], ["C", 0.8333, 0.0, 0.3583], ["C", 0.6667, 0.1667, 0.3583], ["C", 0.8333, 0.5, 0.3583], ["C", 0.0, 0.8333, 0.3583], ["C", 0.0, 0.3333, 0.3583], ["H", 0.1667, 0.6667, 0.3353], ["H", 0.3333, 0.0, 0.3353], ["H", 0.1667, 0.1667, 0.3353], ["H", 0.3333, 0.5, 0.3353], ["H", 0.5, 0.8333, 0.3353], ["H", 0.5, 0.3333, 0.3353], ["H", 0.6667, 0.6667, 0.3353], ["H", 0.8333, 0.0, 0.3353], ["H", 0.6667, 0.1667, 0.3353], ["H", 0.8333, 0.5, 0.3353], ["H", 0.0, 0.8333, 0.3353], ["H", 0.0, 0.3333, 0.3353], ["Si", 0.9998, 0.5067, 0.9999], ["Si", 0.1713, 0.8373, 0.9992], ["Si", 0.0031, 0.0019, 0.9987], ["Si", 0.1673, 0.3365, 0.0005], ["Si", 0.3348, 0.6699, 0.0011], ["Si", 0.3344, 0.1724, 0.0001], ["Si", 0.4974, 0.5001, 0.9986], ["Si", 0.6606, 0.8351, 0.9972], ["Si", 0.5013, 0.0038, 0.0009], ["Si", 0.6706, 0.3401, 0.999], ["Si", 0.8357, 0.6661, 0.9985], ["Si", 0.8319, 0.1709, 0.9984], ["C", 0.168, 0.6703, 0.0138], ["C", 0.3352, 0.0057, 0.014], ["C", 0.1655, 0.1687, 0.0143], ["C", 0.3341, 0.5021, 0.0141], ["C", 0.5011, 0.8365, 0.0147], ["C", 0.502, 0.3371, 0.0131], ["C", 0.666, 0.6691, 0.011], ["C", 0.8328, 0.0014, 0.0109], ["C", 0.6683, 0.1718, 0.0134], ["C", 0.8335, 0.5025, 0.0146], ["C", 0.0011, 0.8348, 0.0129], ["C", 0.9998, 0.3365, 0.0126], ["Si", 0.1667, 0.6676, 0.0538], ["Si", 0.3335, 0.0011, 0.0539], ["Si", 0.1662, 0.1666, 0.054], ["Si", 0.3338, 0.5003, 0.054], ["Si", 0.5005, 0.8338, 0.0542], ["Si", 0.5005, 0.334, 0.0535], ["Si", 0.6663, 0.6671, 0.0527], ["Si", 0.833, 0.9999, 0.0527], ["Si", 0.6672, 0.1679, 0.0536], ["Si", 0.8333, 0.5005, 0.054], ["Si", 0.0001, 0.8334, 0.0533], ["Si", 0.9997, 0.3336, 0.0534], ["C", 0.1667, 0.5, 0.0674], ["C", 0.3333, 0.8333, 0.0674], ["C", 0.1667, 1.0, 0.0674], ["C", 0.3333, 0.3333, 0.0674], ["C", 0.5, 0.6667, 0.0674], ["C", 0.5, 0.1667, 0.0674], ["C", 0.6667, 0.5, 0.0674], ["C", 0.8333, 0.8333, 0.0674], ["C", 0.6667, 1.0, 0.0674], ["C", 0.8333, 0.3333, 0.0674], ["C", 0.0, 0.6667, 0.0674], ["C", 0.0, 0.1667, 0.0674], ["Si", 0.1667, 0.5, 0.108], ["Si", 0.3333, 0.8333, 0.108], ["Si", 0.1667, 1.0, 0.108], ["Si", 0.3333, 0.3333, 0.108], ["Si", 0.5, 0.6667, 0.108], ["Si", 0.5, 0.1667, 0.108], ["Si", 0.6667, 0.5, 0.108], ["Si", 0.8333, 0.8333, 0.108], ["Si", 0.6667, 1.0, 0.108], ["Si", 0.8333, 0.3333, 0.108], ["Si", 0.0, 0.6667, 0.108], ["Si", 0.0, 0.1667, 0.108], ["C", 0.1667, 0.6667, 0.1216], ["C", 0.3333, 0.0, 0.1216], ["C", 0.1667, 0.1667, 0.1216], ["C", 0.3333, 0.5, 0.1216], ["C", 0.5, 0.8333, 0.1216], ["C", 0.5, 0.3333, 0.1216], ["C", 0.6667, 0.6667, 0.1216], ["C", 0.8333, 0.0, 0.1216], ["C", 0.6667, 0.1667, 0.1216], ["C", 0.8333, 0.5, 0.1216], ["C", 0.0, 0.8333, 0.1216], ["C", 0.0, 0.3333, 0.1216], ["Si", 0.1667, 0.6667, 0.1621], ["Si", 0.3333, 0.0, 0.1621], ["Si", 0.1667, 0.1667, 0.1621], ["Si", 0.3333, 0.5, 0.1621], ["Si", 0.5, 0.8333, 0.1621], ["Si", 0.5, 0.3333, 0.1621], ["Si", 0.6667, 0.6667, 0.1621], ["Si", 0.8333, 0.0, 0.1621], ["Si", 0.6667, 0.1667, 0.1621], ["Si", 0.8333, 0.5, 0.1621], ["Si", 0.0, 0.8333, 0.1621], ["Si", 0.0, 0.3333, 0.1621], ["C", 1.0, 0.5, 0.1754], ["C", 0.1667, 0.8333, 0.1754], ["C", 0.0, 0.0, 0.1754], ["C", 0.1667, 0.3333, 0.1754], ["C", 0.3333, 0.6667, 0.1754], ["C", 0.3333, 0.1667, 0.1754], ["C", 0.5, 0.5, 0.1754], ["C", 0.6667, 0.8333, 0.1754], ["C", 0.5, 1.0, 0.1754], ["C", 0.6667, 0.3333, 0.1754], ["C", 0.8333, 0.6667, 0.1754], ["C", 0.8333, 0.1667, 0.1754], ["Si", 1.0, 0.5, 0.2161], ["Si", 0.1667, 0.8333, 0.2161], ["Si", 0.0, 0.0, 0.2161], ["Si", 0.1667, 0.3333, 0.2161], ["Si", 0.3333, 0.6667, 0.2161], ["Si", 0.3333, 0.1667, 0.2161], ["Si", 0.5, 0.5, 0.2161], ["Si", 0.6667, 0.8333, 0.2161], ["Si", 0.5, 1.0, 0.2161], ["Si", 0.6667, 0.3333, 0.2161], ["Si", 0.8333, 0.6667, 0.2161], ["Si", 0.8333, 0.1667, 0.2161], ["C", 0.1667, 0.6667, 0.2296], ["C", 0.3333, 0.0, 0.2296], ["C", 0.1667, 0.1667, 0.2296], ["C", 0.3333, 0.5, 0.2296], ["C", 0.5, 0.8333, 0.2296], ["C", 0.5, 0.3333, 0.2296], ["C", 0.6667, 0.6667, 0.2296], ["C", 0.8333, 0.0, 0.2296], ["C", 0.6667, 0.1667, 0.2296], ["C", 0.8333, 0.5, 0.2296], ["C", 0.0, 0.8333, 0.2296], ["C", 0.0, 0.3333, 0.2296], ["H", 0.1667, 0.6667, 0.2525], ["H", 0.3333, 0.0, 0.2525], ["H", 0.1667, 0.1667, 0.2525], ["H", 0.3333, 0.5, 0.2525], ["H", 0.5, 0.8333, 0.2525], ["H", 0.5, 0.3333, 0.2525], ["H", 0.6667, 0.6667, 0.2525], ["H", 0.8333, 0.0, 0.2525], ["H", 0.6667, 0.1667, 0.2525], ["H", 0.8333, 0.5, 0.2525], ["H", 0.0, 0.8333, 0.2525], ["H", 0.0, 0.3333, 0.2525], ["O", 0.5407, 0.0447, 0.8594], ["Ge", 0.4778, 0.4016, 0.8888], ["O", 0.5255, 0.3907, 0.6726], ["N", 0.7035, 0.1405, 0.7258], ["N", 0.4775, 0.4752, 0.6212], ["O", 0.1307, 0.5773, 0.7681], ["O", 0.0985, 0.1161, 0.8126], ["O", 0.8242, 0.1755, 0.9638], ["N", 0.0401, 0.5134, 0.8232], ["O", 0.6353, 0.8341, 0.9622], ["O", 0.6859, 0.8036, 0.7379], ["N", 0.5284, 0.1058, 0.767], ["Si", 0.9315, 0.6888, 0.8958], ["Ge", 0.839, 0.4974, 0.9449], ["Si", 0.1786, 0.0159, 0.9509], ["N", 0.5466, 0.2363, 0.8212], ["O", 0.206, 0.9934, 0.9175], ["O", 0.068, 0.7033, 0.9132], ["Ge", 0.1863, 0.0343, 0.6401], ["Ge", 0.4878, 0.2395, 0.7844], ["O", 0.9681, 0.9207, 0.7567], ["Ge", 0.6637, 0.7992, 0.6596], ["N", 0.6614, 0.3577, 0.6247], ["Si", 0.2926, 0.8248, 0.7247], ["O", 0.5065, 0.9979, 0.9665], ["O", 0.7927, 0.9902, 0.8664], ["Ge", 0.1213, 0.9716, 0.8232], ["Si", 0.4566, 0.483, 0.6892], ["Ge", 0.9263, 0.7292, 0.649], ["N", 0.9464, 0.4035, 0.7283], ["Si", 0.1623, 0.1967, 0.6908], ["O", 0.4479, 0.229, 0.8761], ["Ge", 0.7201, 0.1387, 0.7663], ["O", 0.4107, 0.9564, 0.7046], ["O", 0.9625, 0.8873, 0.8435], ["O", 0.7821, 0.0149, 0.7748], ["O", 0.8276, 0.7914, 0.6689], ["O", 0.9948, 0.5196, 0.9657], ["O", 0.57, 0.6054, 0.8253], ["Si", 0.047, 0.5772, 0.7372], ["O", 0.7684, 0.7519, 0.7877], ["N", 0.1221, 0.8422, 0.6309], ["N", 0.4825, 0.6273, 0.6687], ["N", 0.6899, 0.9667, 0.6718], ["Ge", 0.9953, 0.4432, 0.8598], ["O", 0.1289, 0.346, 0.7868], ["N", 0.2148, 0.9259, 0.7443], ["O", 0.8688, 0.3751, 0.9218], ["N", 0.1682, 0.3538, 0.6255], ["O", 0.0227, 0.1898, 0.6736], ["Ge", 0.1289, 0.2729, 0.8972], ["Ge", 0.9826, 0.6494, 0.8225], ["O", 0.2831, 0.3657, 0.6843], ["Ge", 0.2366, 0.8403, 0.9264], ["O", 0.1548, 0.1576, 0.7243], ["N", 0.8141, 0.2876, 0.8549], ["Ge", 0.715, 0.1034, 0.8731], ["Si", 0.9285, 0.9599, 0.8714], ["O", 0.4838, 0.5339, 0.7218], ["O", 0.1921, 0.0752, 0.6762], ["O", 0.8367, 0.6495, 0.9642], ["Si", 0.4205, 0.5499, 0.8082], ["Si", 0.6962, 0.0877, 0.65], ["O", 0.7936, 0.5588, 0.9118], ["Ge", 0.3531, 0.5238, 0.6386], ["O", 0.8578, 0.1637, 0.6244], ["Si", 0.0507, 0.8254, 0.7624], ["N", 0.3903, 0.8304, 0.9148], ["Ge", 0.6779, 0.5738, 0.7998], ["Ge", 0.8313, 0.2869, 0.7039], ["O", 0.9865, 0.2071, 0.9209], ["Ge", 0.4786, 0.8383, 0.9478], ["Si", 0.5042, 0.3467, 0.6383], ["O", 0.4085, 0.78, 0.7418], ["O", 0.4181, 0.1965, 0.7227], ["Si", 0.2627, 0.1087, 0.7405], ["N", 0.3172, 0.1813, 0.9632], ["O", 0.3447, 0.3758, 0.815], ["O", 0.6843, 0.3559, 0.9643], ["O", 0.9596, 0.6599, 0.751], ["N", 0.1863, 0.8682, 0.9636], ["N", 0.3007, 0.1931, 0.7736], ["N", 0.1564, 0.6796, 0.7112], ["Si", 0.8002, 0.8773, 0.7643], ["O", 0.9507, 0.4607, 0.6223], ["O", 0.1249, 0.4131, 0.8759], ["Si", 0.1465, 0.5035, 0.7966], ["O", 0.8124, 0.2803, 0.791], ["O", 0.5962, 0.4271, 0.7752], ["O", 0.5666, 0.0385, 0.6253], ["O", 0.8167, 0.6603, 0.6189], ["N", 0.7682, 0.2626, 0.6664], ["O", 0.4653, 0.5907, 0.7748], ["Si", 0.0238, 0.1947, 0.6386], ["Si", 0.8167, 0.4159, 0.6454], ["N", 0.3573, 0.1807, 0.6256], ["N", 0.0283, 0.0464, 0.6249], ["O", 0.6646, 0.8132, 0.6214], ["O", 0.0753, 0.1162, 0.8762], ["O", 0.2868, 0.0187, 0.8398], ["N", 0.3046, 0.3368, 0.9134], ["O", 0.9038, 0.8266, 0.8933], ["O", 0.1845, 0.3419, 0.9657], ["O", 0.711, 0.103, 0.9105], ["O", 0.0278, 0.0059, 0.9637], ["Ge", 0.5171, 0.1035, 0.7271], ["O", 0.3427, 0.6798, 0.9667], ["Si", 0.4528, 0.1302, 0.8503], ["Si", 0.3208, 0.3365, 0.95], ["Si", 0.2133, 0.2579, 0.7952], ["N", 0.0772, 0.8147, 0.8002], ["O", 0.3359, 0.6633, 0.6223], ["O", 0.3029, 0.5988, 0.8134], ["Si", 0.8475, 0.2202, 0.9303], ["Ge", 0.7443, 0.3307, 0.8213], ["N", 0.7938, 0.5246, 0.8184], ["Ge", 0.4998, 0.6826, 0.7423], ["O", 0.4694, 0.4741, 0.9636], ["O", 0.878, 0.5598, 0.6654], ["O", 0.9744, 0.6261, 0.8642]]}, "structure_after_r2scan": {"lattice_angstrom": [[9.228, 5.328, 0.0], [-9.228, 5.328, 0.0], [0.0, 0.0, 46.615]], "sites_fractional": [["Si", 0.9906, 0.4915, 0.5882], ["Si", 0.1544, 0.8285, 0.592], ["Si", 0.0034, 0.0062, 0.588], ["Si", 0.1713, 0.3384, 0.5881], ["Si", 0.333, 0.6682, 0.5877], ["Si", 0.3391, 0.1693, 0.588], ["Si", 0.4982, 0.4966, 0.5855], ["Si", 0.6644, 0.8256, 0.5878], ["Si", 0.5119, 0.0052, 0.5907], ["Si", 0.6683, 0.3384, 0.5875], ["Si", 0.8296, 0.6658, 0.5849], ["Si", 0.8369, 0.1649, 0.5869], ["C", 0.1607, 0.6645, 0.5773], ["C", 0.3334, 0.9952, 0.5782], ["C", 0.1718, 0.1706, 0.5742], ["C", 0.3333, 0.5031, 0.5734], ["C", 0.501, 0.8358, 0.5753], ["C", 0.5016, 0.3313, 0.573], ["C", 0.6636, 0.6636, 0.5725], ["C", 0.8322, 0.9973, 0.5748], ["C", 0.6718, 0.1707, 0.5752], ["C", 0.8334, 0.5002, 0.573], ["C", 0.9993, 0.8364, 0.5746], ["C", 0.0011, 0.3315, 0.5744], ["Si", 0.165, 0.6667, 0.5349], ["Si", 0.3328, 0.9978, 0.5353], ["Si", 0.168, 0.1678, 0.534], ["Si", 0.3329, 0.5001, 0.5335], ["Si", 0.5002, 0.8341, 0.5344], ["Si", 0.5003, 0.3327, 0.5333], ["Si", 0.6657, 0.6661, 0.533], ["Si", 0.8331, 0.9992, 0.534], ["Si", 0.6676, 0.1673, 0.5341], ["Si", 0.833, 0.4994, 0.5333], ["Si", 0.0006, 0.8345, 0.534], ["Si", 0.0002, 0.3328, 0.5338], ["C", 0.1667, 0.5, 0.5205], ["C", 0.3333, 0.8333, 0.5205], ["C", 0.1667, 1.0, 0.5205], ["C", 0.3333, 0.3333, 0.5205], ["C", 0.5, 0.6667, 0.5205], ["C", 0.5, 0.1667, 0.5205], ["C", 0.6667, 0.5, 0.5205], ["C", 0.8333, 0.8333, 0.5205], ["C", 0.6667, 1.0, 0.5205], ["C", 0.8333, 0.3333, 0.5205], ["C", 0.0, 0.6667, 0.5205], ["C", 0.0, 0.1667, 0.5205], ["Si", 0.1667, 0.5, 0.4799], ["Si", 0.3333, 0.8333, 0.4799], ["Si", 0.1667, 1.0, 0.4799], ["Si", 0.3333, 0.3333, 0.4799], ["Si", 0.5, 0.6667, 0.4799], ["Si", 0.5, 0.1667, 0.4799], ["Si", 0.6667, 0.5, 0.4799], ["Si", 0.8333, 0.8333, 0.4799], ["Si", 0.6667, 1.0, 0.4799], ["Si", 0.8333, 0.3333, 0.4799], ["Si", 0.0, 0.6667, 0.4799], ["Si", 0.0, 0.1667, 0.4799], ["C", 0.1667, 0.6667, 0.4663], ["C", 0.3333, 0.0, 0.4663], ["C", 0.1667, 0.1667, 0.4663], ["C", 0.3333, 0.5, 0.4663], ["C", 0.5, 0.8333, 0.4663], ["C", 0.5, 0.3333, 0.4663], ["C", 0.6667, 0.6667, 0.4663], ["C", 0.8333, 0.0, 0.4663], ["C", 0.6667, 0.1667, 0.4663], ["C", 0.8333, 0.5, 0.4663], ["C", 0.0, 0.8333, 0.4663], ["C", 0.0, 0.3333, 0.4663], ["Si", 0.1667, 0.6667, 0.4258], ["Si", 0.3333, 0.0, 0.4258], ["Si", 0.1667, 0.1667, 0.4258], ["Si", 0.3333, 0.5, 0.4258], ["Si", 0.5, 0.8333, 0.4258], ["Si", 0.5, 0.3333, 0.4258], ["Si", 0.6667, 0.6667, 0.4258], ["Si", 0.8333, 0.0, 0.4258], ["Si", 0.6667, 0.1667, 0.4258], ["Si", 0.8333, 0.5, 0.4258], ["Si", 0.0, 0.8333, 0.4258], ["Si", 0.0, 0.3333, 0.4258], ["C", 1.0, 0.5, 0.4125], ["C", 0.1667, 0.8333, 0.4125], ["C", 0.0, 0.0, 0.4125], ["C", 0.1667, 0.3333, 0.4125], ["C", 0.3333, 0.6667, 0.4125], ["C", 0.3333, 0.1667, 0.4125], ["C", 0.5, 0.5, 0.4125], ["C", 0.6667, 0.8333, 0.4125], ["C", 0.5, 1.0, 0.4125], ["C", 0.6667, 0.3333, 0.4125], ["C", 0.8333, 0.6667, 0.4125], ["C", 0.8333, 0.1667, 0.4125], ["Si", 1.0, 0.5, 0.3718], ["Si", 0.1667, 0.8333, 0.3718], ["Si", 0.0, 0.0, 0.3718], ["Si", 0.1667, 0.3333, 0.3718], ["Si", 0.3333, 0.6667, 0.3718], ["Si", 0.3333, 0.1667, 0.3718], ["Si", 0.5, 0.5, 0.3718], ["Si", 0.6667, 0.8333, 0.3718], ["Si", 0.5, 1.0, 0.3718], ["Si", 0.6667, 0.3333, 0.3718], ["Si", 0.8333, 0.6667, 0.3718], ["Si", 0.8333, 0.1667, 0.3718], ["C", 0.1667, 0.6667, 0.3583], ["C", 0.3333, 0.0, 0.3583], ["C", 0.1667, 0.1667, 0.3583], ["C", 0.3333, 0.5, 0.3583], ["C", 0.5, 0.8333, 0.3583], ["C", 0.5, 0.3333, 0.3583], ["C", 0.6667, 0.6667, 0.3583], ["C", 0.8333, 0.0, 0.3583], ["C", 0.6667, 0.1667, 0.3583], ["C", 0.8333, 0.5, 0.3583], ["C", 0.0, 0.8333, 0.3583], ["C", 0.0, 0.3333, 0.3583], ["H", 0.1667, 0.6667, 0.3353], ["H", 0.3333, 0.0, 0.3353], ["H", 0.1667, 0.1667, 0.3353], ["H", 0.3333, 0.5, 0.3353], ["H", 0.5, 0.8333, 0.3353], ["H", 0.5, 0.3333, 0.3353], ["H", 0.6667, 0.6667, 0.3353], ["H", 0.8333, 0.0, 0.3353], ["H", 0.6667, 0.1667, 0.3353], ["H", 0.8333, 0.5, 0.3353], ["H", 0.0, 0.8333, 0.3353], ["H", 0.0, 0.3333, 0.3353], ["Si", 0.9995, 0.503, 0.0001], ["Si", 0.1699, 0.8336, 0.9997], ["Si", 0.0027, 0.9997, 0.9991], ["Si", 0.1666, 0.334, 0.0005], ["Si", 0.3338, 0.6672, 0.0012], ["Si", 0.3336, 0.1693, 0.0004], ["Si", 0.4963, 0.4968, 0.9985], ["Si", 0.6615, 0.8332, 0.9976], ["Si", 0.5005, 0.0016, 0.0012], ["Si", 0.6694, 0.3362, 0.9994], ["Si", 0.8352, 0.6629, 0.9982], ["Si", 0.8317, 0.1676, 0.999], ["C", 0.1667, 0.6666, 0.0137], ["C", 0.3337, 0.0022, 0.0141], ["C", 0.1645, 0.1664, 0.0143], ["C", 0.3332, 0.4999, 0.0139], ["C", 0.5001, 0.8338, 0.0146], ["C", 0.5011, 0.3342, 0.0131], ["C", 0.6651, 0.6661, 0.0107], ["C", 0.8324, 0.9985, 0.0113], ["C", 0.667, 0.1682, 0.0135], ["C", 0.8326, 0.4992, 0.0146], ["C", 0.9989, 0.8315, 0.013], ["C", 0.999, 0.3333, 0.0127], ["Si", 0.1667, 0.6671, 0.0539], ["Si", 0.3336, 0.0009, 0.054], ["Si", 0.1663, 0.1666, 0.0541], ["Si", 0.3338, 0.5002, 0.0539], ["Si", 0.5006, 0.8336, 0.0542], ["Si", 0.5006, 0.3337, 0.0536], ["Si", 0.6664, 0.6667, 0.0527], ["Si", 0.8333, 0.9996, 0.0529], ["Si", 0.6671, 0.1676, 0.0538], ["Si", 0.8334, 0.5002, 0.0541], ["Si", 1.0, 0.8329, 0.0534], ["Si", 0.9999, 0.3335, 0.0535], ["C", 0.1667, 0.5, 0.0674], ["C", 0.3333, 0.8333, 0.0674], ["C", 0.1667, 1.0, 0.0674], ["C", 0.3333, 0.3333, 0.0674], ["C", 0.5, 0.6667, 0.0674], ["C", 0.5, 0.1667, 0.0674], ["C", 0.6667, 0.5, 0.0674], ["C", 0.8333, 0.8333, 0.0674], ["C", 0.6667, 1.0, 0.0674], ["C", 0.8333, 0.3333, 0.0674], ["C", 0.0, 0.6667, 0.0674], ["C", 0.0, 0.1667, 0.0674], ["Si", 0.1667, 0.5, 0.108], ["Si", 0.3333, 0.8333, 0.108], ["Si", 0.1667, 1.0, 0.108], ["Si", 0.3333, 0.3333, 0.108], ["Si", 0.5, 0.6667, 0.108], ["Si", 0.5, 0.1667, 0.108], ["Si", 0.6667, 0.5, 0.108], ["Si", 0.8333, 0.8333, 0.108], ["Si", 0.6667, 1.0, 0.108], ["Si", 0.8333, 0.3333, 0.108], ["Si", 0.0, 0.6667, 0.108], ["Si", 0.0, 0.1667, 0.108], ["C", 0.1667, 0.6667, 0.1216], ["C", 0.3333, 0.0, 0.1216], ["C", 0.1667, 0.1667, 0.1216], ["C", 0.3333, 0.5, 0.1216], ["C", 0.5, 0.8333, 0.1216], ["C", 0.5, 0.3333, 0.1216], ["C", 0.6667, 0.6667, 0.1216], ["C", 0.8333, 0.0, 0.1216], ["C", 0.6667, 0.1667, 0.1216], ["C", 0.8333, 0.5, 0.1216], ["C", 0.0, 0.8333, 0.1216], ["C", 0.0, 0.3333, 0.1216], ["Si", 0.1667, 0.6667, 0.1621], ["Si", 0.3333, 0.0, 0.1621], ["Si", 0.1667, 0.1667, 0.1621], ["Si", 0.3333, 0.5, 0.1621], ["Si", 0.5, 0.8333, 0.1621], ["Si", 0.5, 0.3333, 0.1621], ["Si", 0.6667, 0.6667, 0.1621], ["Si", 0.8333, 0.0, 0.1621], ["Si", 0.6667, 0.1667, 0.1621], ["Si", 0.8333, 0.5, 0.1621], ["Si", 0.0, 0.8333, 0.1621], ["Si", 0.0, 0.3333, 0.1621], ["C", 1.0, 0.5, 0.1754], ["C", 0.1667, 0.8333, 0.1754], ["C", 0.0, 0.0, 0.1754], ["C", 0.1667, 0.3333, 0.1754], ["C", 0.3333, 0.6667, 0.1754], ["C", 0.3333, 0.1667, 0.1754], ["C", 0.5, 0.5, 0.1754], ["C", 0.6667, 0.8333, 0.1754], ["C", 0.5, 1.0, 0.1754], ["C", 0.6667, 0.3333, 0.1754], ["C", 0.8333, 0.6667, 0.1754], ["C", 0.8333, 0.1667, 0.1754], ["Si", 1.0, 0.5, 0.2161], ["Si", 0.1667, 0.8333, 0.2161], ["Si", 0.0, 0.0, 0.2161], ["Si", 0.1667, 0.3333, 0.2161], ["Si", 0.3333, 0.6667, 0.2161], ["Si", 0.3333, 0.1667, 0.2161], ["Si", 0.5, 0.5, 0.2161], ["Si", 0.6667, 0.8333, 0.2161], ["Si", 0.5, 1.0, 0.2161], ["Si", 0.6667, 0.3333, 0.2161], ["Si", 0.8333, 0.6667, 0.2161], ["Si", 0.8333, 0.1667, 0.2161], ["C", 0.1667, 0.6667, 0.2296], ["C", 0.3333, 0.0, 0.2296], ["C", 0.1667, 0.1667, 0.2296], ["C", 0.3333, 0.5, 0.2296], ["C", 0.5, 0.8333, 0.2296], ["C", 0.5, 0.3333, 0.2296], ["C", 0.6667, 0.6667, 0.2296], ["C", 0.8333, 0.0, 0.2296], ["C", 0.6667, 0.1667, 0.2296], ["C", 0.8333, 0.5, 0.2296], ["C", 0.0, 0.8333, 0.2296], ["C", 0.0, 0.3333, 0.2296], ["H", 0.1667, 0.6667, 0.2525], ["H", 0.3333, 0.0, 0.2525], ["H", 0.1667, 0.1667, 0.2525], ["H", 0.3333, 0.5, 0.2525], ["H", 0.5, 0.8333, 0.2525], ["H", 0.5, 0.3333, 0.2525], ["H", 0.6667, 0.6667, 0.2525], ["H", 0.8333, 0.0, 0.2525], ["H", 0.6667, 0.1667, 0.2525], ["H", 0.8333, 0.5, 0.2525], ["H", 0.0, 0.8333, 0.2525], ["H", 0.0, 0.3333, 0.2525], ["O", 0.5287, 0.0147, 0.8609], ["Ge", 0.4705, 0.3711, 0.8893], ["O", 0.5226, 0.3784, 0.6723], ["N", 0.7002, 0.1284, 0.7267], ["N", 0.4748, 0.4681, 0.6214], ["O", 0.1185, 0.5468, 0.7697], ["O", 0.0862, 0.0834, 0.8121], ["O", 0.8224, 0.1665, 0.9644], ["N", 0.0315, 0.4831, 0.8246], ["O", 0.6368, 0.833, 0.9624], ["O", 0.6742, 0.7805, 0.7387], ["N", 0.5194, 0.0753, 0.7674], ["Si", 0.9285, 0.6705, 0.8959], ["Ge", 0.8365, 0.4841, 0.9454], ["Si", 0.1759, 0.0105, 0.9512], ["N", 0.5348, 0.2028, 0.822], ["O", 0.2016, 0.9841, 0.9178], ["O", 0.0713, 0.6918, 0.9121], ["Ge", 0.1844, 0.0273, 0.6398], ["Ge", 0.4766, 0.2064, 0.7853], ["O", 0.9571, 0.8889, 0.7572], ["Ge", 0.6597, 0.7912, 0.6599], ["N", 0.6603, 0.3518, 0.6248], ["Si", 0.2869, 0.7978, 0.727], ["O", 0.5018, 0.9942, 0.9664], ["O", 0.7811, 0.9639, 0.8684], ["Ge", 0.1077, 0.9403, 0.8241], ["Si", 0.4528, 0.4674, 0.6892], ["Ge", 0.9237, 0.7226, 0.6488], ["N", 0.9627, 0.3785, 0.7261], ["Si", 0.1566, 0.1794, 0.6917], ["O", 0.4309, 0.1954, 0.8767], ["Ge", 0.7115, 0.1109, 0.7673], ["O", 0.4066, 0.9245, 0.7065], ["O", 0.9486, 0.8615, 0.8442], ["O", 0.7761, 0.9888, 0.7753], ["O", 0.8243, 0.7841, 0.6689], ["O", 0.9938, 0.5119, 0.9656], ["O", 0.5607, 0.5723, 0.8257], ["Si", 0.0355, 0.5455, 0.7393], ["O", 0.7543, 0.7193, 0.7875], ["N", 0.1183, 0.8353, 0.6308], ["N", 0.4775, 0.6149, 0.6696], ["N", 0.6885, 0.9607, 0.6715], ["Ge", 0.9838, 0.4154, 0.8614], ["O", 0.1206, 0.3166, 0.7875], ["N", 0.2026, 0.8941, 0.745], ["O", 0.8685, 0.36, 0.9221], ["N", 0.1669, 0.3485, 0.6262], ["O", 0.02, 0.1786, 0.6742], ["Ge", 0.1209, 0.2486, 0.8979], ["Ge", 0.9728, 0.6173, 0.8233], ["O", 0.2794, 0.3477, 0.6863], ["Ge", 0.2303, 0.8319, 0.9271], ["O", 0.1445, 0.1302, 0.7248], ["N", 0.8024, 0.2599, 0.8562], ["Ge", 0.7042, 0.078, 0.8747], ["Si", 0.9197, 0.9374, 0.8722], ["O", 0.4861, 0.5116, 0.7221], ["O", 0.186, 0.0596, 0.6763], ["O", 0.8364, 0.6409, 0.964], ["Si", 0.4105, 0.5159, 0.8089], ["Si", 0.6947, 0.0806, 0.6493], ["O", 0.792, 0.5419, 0.9122], ["Ge", 0.351, 0.5179, 0.6387], ["O", 0.8563, 0.1574, 0.6247], ["Si", 0.038, 0.7931, 0.7636], ["N", 0.3898, 0.8268, 0.9155], ["Ge", 0.6677, 0.5412, 0.8], ["Ge", 0.8277, 0.2656, 0.7035], ["O", 0.9752, 0.1805, 0.9208], ["Ge", 0.4806, 0.8364, 0.9488], ["Si", 0.5025, 0.3393, 0.6379], ["O", 0.3893, 0.738, 0.7431], ["O", 0.4056, 0.1635, 0.7225], ["Si", 0.2515, 0.0792, 0.7406], ["N", 0.3152, 0.1746, 0.9634], ["O", 0.3339, 0.3419, 0.8158], ["O", 0.6816, 0.3468, 0.9645], ["O", 0.9459, 0.6262, 0.752], ["N", 0.1822, 0.8611, 0.9638], ["N", 0.291, 0.1622, 0.7738], ["N", 0.141, 0.6583, 0.7133], ["Si", 0.7903, 0.8487, 0.7649], ["O", 0.9491, 0.4559, 0.6224], ["O", 0.1165, 0.3892, 0.8769], ["Si", 0.1371, 0.4723, 0.798], ["O", 0.8032, 0.2499, 0.7923], ["O", 0.5856, 0.3936, 0.7756], ["O", 0.5645, 0.0325, 0.6252], ["O", 0.8135, 0.6542, 0.619], ["N", 0.7678, 0.2548, 0.6664], ["O", 0.4525, 0.5542, 0.7753], ["Si", 0.0232, 0.1885, 0.6391], ["Si", 0.8153, 0.4097, 0.6454], ["N", 0.3552, 0.1745, 0.6256], ["N", 0.0273, 0.0418, 0.6249], ["O", 0.6584, 0.8045, 0.6218], ["O", 0.0672, 0.0948, 0.8758], ["O", 0.2742, 0.9851, 0.84], ["N", 0.2988, 0.3197, 0.9136], ["O", 0.9008, 0.8082, 0.8943], ["O", 0.1822, 0.3361, 0.9654], ["O", 0.7011, 0.0841, 0.9122], ["O", 0.0261, 0.0003, 0.964], ["Ge", 0.5097, 0.0776, 0.7278], ["O", 0.342, 0.6777, 0.9665], ["Si", 0.4394, 0.0976, 0.8511], ["Si", 0.318, 0.3288, 0.9503], ["Si", 0.2032, 0.2263, 0.7956], ["N", 0.0629, 0.7832, 0.8011], ["O", 0.3357, 0.6582, 0.6226], ["O", 0.2947, 0.567, 0.8143], ["Si", 0.8427, 0.2038, 0.9308], ["Ge", 0.7329, 0.2994, 0.8225], ["N", 0.7846, 0.493, 0.8182], ["Ge", 0.4913, 0.6511, 0.7435], ["O", 0.4662, 0.4674, 0.9635], ["O", 0.8756, 0.5533, 0.6655], ["O", 0.9634, 0.6009, 0.8645]]}, "definitions": "The barrier for holes is the channel's valence edge less the insulator's, and that for electrons is the insulator's conduction edge less the channel's. By our own rule, the glass's valence edge passes over one filled level for every 20 anions, which in oxides usually puts it 0.2 to 0.7 eV under the highest, and with nitrogen can put it further. Its conduction edge passes over up to as many empty levels that are spread over fewer than ten atoms.", "run_times": ["r²SCAN and HSE06 on the channel's crystal (8 atoms): 8 s on 16 vCPUs (Intel Xeon).", "melt, quench and vibrations of the glass with PET-MAD, 6 runs (115 atoms): 1,892 to 2,692 s each on 4 vCPUs (AMD EPYC).", "r²SCAN relaxation of the glass in the DFT code, 4 runs (115 atoms): 152 to 1,312 s each on 16 vCPUs (AMD EPYC, Intel Xeon).", "levels of the glass in the DFT code, once with HSE06 and twice with dielectric-dependent PBE0, 4 runs (115 atoms): 278 to 734 s each on 16 vCPUs (AMD EPYC, Intel Xeon).", "r²SCAN relaxation of the glass in the DFT code, with no result, 2 runs: 545 to 793 s each on 16 vCPUs (AMD EPYC, Intel Xeon).", "melt and quench of the insulator on the channel with PET-MAD, 10 runs (288 atoms): 739 to 2,581 s each on 16 vCPUs (AMD EPYC, Intel Xeon).", "r²SCAN relaxation of the stack in the DFT code, 10 runs (384 atoms): 263 to 826 s each on 16 vCPUs (AMD EPYC, Intel Xeon)."]}